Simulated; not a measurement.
{"formula": "Na4(O2)F5", "space_group": "C2/m", "property": "band gap", "method": {"name": "HSE06, without phonons or spin–orbit coupling", "program": "dft", "known_error": "We have no test on such magnets, and in our tests on 44 magnetic insulators of 3d metals HSE06 missed the measured gap by 0.7 eV on average."}, "notes": ["The least direct gap is taken within one spin.", "Coordinates of k are in the reciprocal axes of the conventional cell.", "The remaining notes are on the crystal's structure and ground state.", "r²SCAN can choose the wrong magnetic order, or give one to a crystal that really has none."], "caution": "The crystal's structure or ground state is in some doubt; see the notes after the results.", "structure": {"cell": {"a": 11.514, "b": 3.336, "c": 8.167, "beta": 120.82}, "sites": [["Na", "4i", 0.2081, 0, 0.2976], ["Na", "4i", 0.4117, 0, 0.1062], ["O", "4i", 0.0088, 0, 0.5762], ["F", "2a", 0, 0, 0], ["F", "4i", 0.2113, 0, 0.8221], ["F", "4i", 0.377, 0, 0.6152]], "relaxed_in": "r²SCAN", "starting_structure": "a calculated one from the Alexandria database"}, "values": {"band_gap_eV": 2.08, "gap_type": "indirect, but nearly direct", "valence_top_at": "zone-boundary point k = (1, 0, −0.5)", "conduction_bottom_at": "Γ", "least_direct_gap_eV": 2.1, "least_direct_gap_at": "zone-boundary point k = (1, 0, −0.5)", "sizes_of_the_largest_moments_within_atomic_spheres_μB": {"O": 0.28}}, "ground_state": {"method": "r²SCAN", "program": "dft", "energy_above_hull_meV_per_atom": 53, "band_gap_eV": 0.73, "magnetic_order": "ferromagnetic", "kind_of_order_is_decided_in_this_method": false}, "notes_on_the_results": {"notes": ["Both edges belong to the majority spin.", "The remaining notes are on the crystal's structure and ground state.", "The magnetic order is undecided, since the lowest states are too close to rank with confidence.", "The gap depends on the order: in r²SCAN and on the same k-points, another state, with opposed spins and no net moment, has a gap that is 0.06 eV wider."]}, "run_times": {"this_property": ["HSE06 single point with band energies (11 atoms, 54 k-points, bands at 6 k-points, spin-polarised): 16 s on 16 vCPUs (AMD EPYC)."]}}